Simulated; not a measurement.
{"formula": "MgGa2O4", "space_group": "P4_122", "property": "point defect", "of": {"defect": "Mg vacancy"}, "method": {"name": "r²SCAN supercell at one k-point, searched from several starting structures in PBEsol, corrected for its size, and set against HSE06's band edges", "program": "VASP 6.6.1, with our DFT code for the band edges and the permittivity, and pydefect 0.10.1 for the correction", "known_error": "This sort of defect wasn't checked systematically, but donors' levels deeper than 0.1 eV were 0.4 eV from measured ones on average, and anion vacancies' 0.6 eV, and localised holes were up to 0.8 eV too deep; formation energies were 0.5 eV off for Schottky and Frenkel pairs, nearly all in halides, and a like calculation of neutral oxygen vacancies was 0.8 eV off."}, "notes": ["Charges from +4 to −2 were calculated, in a supercell of 112 atoms whose images lie 11.7 Å apart. There, at one mean-value k-point, away from Γ, VASP relaxed 55 defect structures with PBEsol, and then, with r²SCAN, the best at each charge that the defect held. A relaxation stops, often at its first step in the second functional, once it is predicted to gain under 4 meV more in the first or 8 meV in the second, and that gain is counted. One that runs out of steps may have up to 50 meV left. The size correction (after Kumagai and Oba) uses a static permittivity of 9.5 to 9.6 by axis.", "At a charge of 0 or above, the vacancy's holes can bond the anions around it in many ways. So further starting structures brought those anions together, or moved one towards the empty site. The most promising new structures, if any, were also relaxed in r²SCAN, and count where it finds them clearly lower. A still lower one isn't ruled out.", "The remaining notes are on the crystal's structure and ground state.", "The gap in r²SCAN is typically 20 to 30% too narrow, by our tests."], "caution": "Some of these results are doubtful; see the notes after them.", "structure": {"cell": {"a": 5.849, "c": 8.264}, "sites": [["Mg", "4a", 0, 0.2448, 0], ["Ga", "4b", 0.5, 0.2427, 0], ["Ga", "4c", 0.2533, 0.2533, 0.375], ["O", "8d", 0.0106, 0.2579, 0.751], ["O", "8d", 0.258, 0.4865, 0.9899]], "relaxed_in": "r²SCAN", "starting_structure": "a calculated one from the Open Quantum Materials Database"}, "values": {"host_band_gap_eV": 4.76, "stable_charges": null, "transition_levels": [{"charges": "0/-1", "above_valence_band_eV": null, "below_conduction_band_eV": null}, {"charges": "-1/-2", "above_valence_band_eV": 2.33, "below_conduction_band_eV": 2.42, "kind": "hole localised at the defect"}], "formation_energy_with_fermi_level_at_valence_band_top_eV": {"+2": 2.96, "0": null, "-1": 5.5, "-2": 7.84}, "formation_energy_with_fermi_level_in_mid_gap_eV": 3.08, "growth_for_these_energies": {"favours_the_defect": "most", "chemical_potentials_from_elements_at_0_K_eV": {"Mg": -5.21}, "in_equilibrium_with": ["O₂ gas at 1000 K and 1 bar", "solid Ga₂O₃ from the Materials Project"]}, "opposite_growth": {"chemical_potentials_from_elements_at_0_K_eV": {"Mg": -2.35}, "in_equilibrium_with": ["elemental Ga", "solid MgO from the Materials Project"], "adds_to_formation_energy_eV": 2.87}, "unpaired_electrons": {"-1": 1, "-2": 0}, "capture_of_a_carrier": {"charge_before": -1, "captures": "electron", "zero_phonon_line_eV": 2.42, "relaxation_energy_eV": 1.2, "mean_phonon_energy_meV": 59, "huang_rhys_factor": 20.3, "classical_barrier_to_nonradiative_capture_eV": 0.31, "emission_peak_if_radiative_eV": 1.22, "emission_width_at_300_K_eV": 0.7}}, "ground_state": {"method": "r²SCAN", "program": "our DFT code", "energy_above_hull_meV_per_atom": 0, "magnetic_order": "none"}, "notes_on_the_results": {"notes": ["Aligned by the mean electrostatic potential, HSE06's valence-band top lies 0.81 eV below r²SCAN's, and its conduction-band bottom 0.29 eV above r²SCAN's, whose gap is 3.66 eV with the supercell's settings. Unless it is said below, a deep level stays put while those edges move, so its depth changes by that edge's shift.", "The level (0/−1) isn't given: a further hole may well be held like the one before it, but this method can't show how deeply. At the level (−1/−2) the hole is localised on a single O (one with 2 Ga and 1 Mg neighbours). Its energy is taken from the orbital that it empties, in the distorted cell with that orbital filled, since r²SCAN would spread it out, and moves with the valence-band top from r²SCAN to HSE06.", "At a charge of −2, its 6 nearest O (at first 2.04 to 2.07 Å away) move about 0.15 Å outwards. At a charge of +2, one O atom nearby moves 1.9 Å, into the empty site, and then has 2 O at 1.43 to 1.54 Å. At a charge of −1 the defect has the localised hole. 77% of its orbital is on one O, with 9% on another O nearby. The first O's 2 bonds to Ga, of 1.80 to 1.89 Å, lengthen by 0.12 Å, and its bond to Mg, of 1.98 Å, lengthens by 0.12 Å.", "At a charge of +4 it or the atoms near it can rearrange, but the best such structure that was found misses being stable by 0.70 eV where it comes nearest: one O atom nearby moves 1.8 Å, into the empty site, and then has 2 O at 1.42 to 1.54 Å, and 5 atoms have between them formed 3 O–O bonds of 1.42 to 1.54 Å.", "At a charge of −1 the defect can capture an electron from the conduction-band bottom, which frees 2.42 eV. The atoms then move, by 2.0 amu^½ Å in mass-weighted distance, and give 1.20 eV to phonons, so the emission peaks at 1.22 eV. Of that relaxation, 0.36 eV is the correction for the cell's size, mostly for the ions' polarisation beyond it. The motion and its forces are only those within the cell. By the forces that set off that motion, the phonons' mean energy is 59 meV, and so the Huang–Rhys factor is 20. That makes the band 0.63 eV wide at half its height in the cold, and 0.70 eV at 300 K. The two states' parabolas cross 0.31 eV up, which is the classical barrier to capture without light. Any error in HSE06's gap passes into these energies. Stiff modes rule the phonons' mean energy, so the Huang–Rhys factor is a lower bound. In our tests in GaN, this method's emission peaks were 0.15 to 0.9 eV too low.", "These further numbers aren't settled. States at a charge of +3, +1 and 0 aren't counted, since this method can't put a further, loosely held hole on the same footing as the trapped first one. If they are counted, then by r²SCAN's own states, at +4, +3, +2, +1, 0, −1 and −2, without the trapped one, (+3/+2) lies 0.24 eV above the valence-band top, (+2/+1) lies 0.56 eV above the valence-band top, (+1/0) lies 0.90 eV above the valence-band top and (0/−1) lies 1.49 eV above the valence-band top.", "With the Fermi level at the valence-band top, Ga on Mg's site and a distant vacancy of Ga together cost 0.7 eV less, so there this vacancy may turn into such a pair. The charge +1 came out stable among r²SCAN's own states, so the level that skips it may be false. By this method a hole also traps itself in the perfect crystal, by 0.57 eV, so no more than the rest of its depth binds it to the defect. Whether a charge more positive than 0 is stable isn't known, since that turns on an energy that this method can't give.", "These numbers aren't settled, and are only for information. The charges that came out stable are +2, −1 and −2. With the Fermi level at the valence-band top, the formation energy came out at 3.65 eV at a charge of +4 and 5.29 eV or less at 0. A bound isn't a run's energy, but that of the next charge with a weakly bound carrier added. Counted from the valence-band top, the runs put the level (+2/−1) at 0.85 eV.", "O₂ is taken as no richer than at 1000 K and 1 bar, and all else is at 0 K. With the Fermi level less than 0.84 eV below the conduction-band bottom its energy is below zero, so it would form until it had pushed the Fermi level back.", "Only the nearest neighbours are listed, so longer bonds may be left out. HSE06 often makes so wide a gap too narrow, by a few tenths of an eV or, in the widest, by over 2 eV, so levels may lie further from one edge or both than is given, and one just inside the true gap may be missed. The edges' error also passes into the formation energies of charged states, and of those with a shallow or localised carrier."]}, "run_times": {"this_property": ["Our DFT code, r²SCAN single point (28 atoms, 36 k-points): 18 s on 4 vCPUs (AMD EPYC).", "Our DFT code, HSE06 single point (28 atoms, 32 k-points): 75 s on 16 vCPUs (AMD EPYC).", "Our DFT code, r²SCAN single point with band energies (28 atoms, 64 k-points, bands at 4 k-points): 19 s on 4 vCPUs (Intel Xeon).", "Our DFT code, r²SCAN DFPT Γ-point phonons, permittivity and Born charges with their ground state (28 atoms, 36 k-points, further k-points of its own for the field's response): 76 s on 16 vCPUs (AMD EPYC).", "pydefect, finite-size charge corrections, 62 runs: 1 to 4 s each on 4 vCPUs, summing to 2.6 min.", "Its runs, timed or not, include those on the perfect crystal, and any on an element, but not those behind its hull of competing phases."]}}